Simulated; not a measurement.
{"formula": "Ga5P3Se3", "space_group": "Pmm2", "property": "point defect", "of": {"defect": "Mg on Ga's site", "site": ["Ga", "2g", 0, 0.3365, 0.0084]}, "method": {"name": "DD-RSH-CAM supercell at one k-point, with the atoms held where r²SCAN left them after a search in PBEsol, and corrected for its size", "program": "VASP 6.6.1, with our DFT code for the band gap and the permittivities, and pydefect 0.10.1 for the correction", "known_error": "Four deep acceptors' levels were 0.4 to 1.2 eV deeper than measured."}, "notes": ["VASP then ran DD-RSH-CAM on four of the defect's structures and on the perfect cell, with the atoms held. Those are the states that were stable in r²SCAN or might become so, and the hybrid hasn't tested any other charge. The valence-band top is the perfect cell's highest level, moved by r²SCAN's step from its k-point to the true top, and the gap of 1.8 eV is DD-RSH-CAM's by our DFT code. DD-RSH-CAM's share of exact exchange falls from 100% at short range to 12% at long range, which is the inverse of the crystal's electronic permittivity, and is half way between at 0.4 Å.", "This Mg has no valence electron left to give once the defect's charge is −1, so at +1 the further holes are on the host's atoms. Only the nearest neighbours are listed, so longer bonds may be left out."], "caution": "Some of these results are doubtful; see the notes after them.", "structure": {"cell": {"a": 3.86, "b": 11.578, "c": 5.509}, "sites": [["Ga", "1a", 0, 0, 0], ["Ga", "2g", 0, 0.3365, 0.0084], ["Ga", "2h", 0.5, 0.1632, 0.4969], ["P", "1c", 0.5, 0, 0.7516], ["P", "2g", 0, 0.1667, 0.2493], ["Se", "1b", 0, 0.5, 0.2591], ["Se", "2h", 0.5, 0.3412, 0.7306]], "relaxed_in": "r²SCAN", "starting_structure": "a calculated one, made by putting other elements into a structure from the Materials Project or the Crystallography Open Database and relaxing it with the learned potential PET-OMat"}, "values": {"host_band_gap_eV": 1.8, "stable_charges": [1, 0, -1], "further_charges_may_be_stable": true, "transition_levels": [{"charges": "+1/0", "above_valence_band_eV": 0.22, "below_conduction_band_eV": 1.58}, {"charges": "0/-1", "above_valence_band_eV": 0.55, "below_conduction_band_eV": 1.25}]}, "ground_state": {"method": "r²SCAN", "program": "our DFT code", "energy_above_hull_meV_per_atom": 6, "magnetic_order": "none"}, "notes_on_the_results": {"notes": ["Charges from +1 to −1 were calculated, in a supercell of 55 atoms whose images lie 9.5 Å apart. There, at one mean-value k-point, away from Γ, VASP relaxed eleven defect structures with PBEsol, and then, with r²SCAN, the best at each charge that the defect held. A relaxation stops, often at its first step in the second functional, once it is predicted to gain under 4 meV more in the first or 8 meV in the second, and that gain is counted. One that runs out of steps may have up to 50 meV left. The size correction (after Kumagai and Oba) uses a static permittivity of 10.4 to 11.9 by axis. Of three sites it is on the one that is lowest at a charge of −1, by 0.27 and 0.47 eV in PBEsol. Its other charges were started only there, and on another site its levels may differ.", "As the Fermi level rises through the gap, the defect's charge goes from +1 to 0, then −1. (+1/0) lies 0.22 eV above the valence-band top and 1.58 eV below the conduction-band bottom. (0/−1) lies 0.55 eV above the valence-band top and 1.25 eV below the conduction-band bottom.", "Counting from the valence-band top, the study from r²SCAN's energies, in HSE06's gap of 1.6 eV, has (0/−1) at 0.54 eV. That puts (0/−1) 1.05 eV below HSE06's conduction-band bottom. That study's energy at a charge of 0 isn't plain r²SCAN's, whose self-interaction tends to spread a carrier. The trapped hole's energy is taken from its orbital, as calculated in the same structure without that carrier.", "At a charge of −1, it has 3 Se at 2.45 to 2.57 Å and 1 P at 2.53 Å, where Ga had 3 Se at 2.34 to 2.46 Å and 1 P at 2.37 Å. At a charge of 0, with one unpaired electron and 72% of the atoms' spin on two Se, it has 1 P at 2.51 Å and 3 Se at 2.51 to 2.55 Å, where Ga had 3 Se at 2.34 to 2.46 Å and 1 P at 2.37 Å. At a charge of +1, it has 1 P at 2.51 Å and 3 Se at 2.54 to 2.62 Å, where Ga had 3 Se at 2.34 to 2.46 Å and 1 P at 2.37 Å, and 2 Se atoms have moved 0.6 to 0.8 Å off their sites, and two Se have formed a bond of 2.48 Å.", "With self-interaction taken out, the study in r²SCAN traps a hole 0.54 eV from the valence-band top, at a charge of 0. Methods can differ by half an eV or more on such a carrier, even on one structure.", "No starting structure put a second hole into the first one's distortion, so a state with two may lie lower than any here, which would deepen its level or add one.", "The remaining notes are on the crystal's structure and ground state.", "At its size, the gap in r²SCAN is typically 20 to 40% too narrow, by our tests, and can be under half the real one."]}, "run_times": {"this_property": ["Our DFT code, r²SCAN DFPT permittivity and Born charges with their ground state (11 atoms, 100 k-points, 384-point k-mesh for the density and further k-points of its own for the field's response): 65 s on 16 vCPUs (AMD EPYC).", "Our DFT code, RPA@r²SCAN dielectric matrix at one q-point with its ground state (11 atoms, 4 k-points, 1,027 empty bands, 150 eV screening cutoff): 67 s on 16 vCPUs (Intel Xeon).", "Our DFT code, DD-RSH-CAM single point (11 atoms, 64 k-points): 59 s on 16 vCPUs (AMD EPYC).", "Our DFT code, DD-RSH-CAM's screened stand-in single point with band energies (11 atoms, 64 k-points, bands at 4 k-points): 2.5 min on 16 vCPUs (AMD EPYC).", "Our DFT code, r²SCAN single point (11 atoms, 32 k-points): 10 s on 4 vCPUs (AMD EPYC).", "Our DFT code, HSE06 single point with band energies (11 atoms, 64 k-points, bands at 4 k-points): 1.8 min on 16 vCPUs (AMD EPYC).", "Our DFT code, r²SCAN single point with band energies (11 atoms, 72 k-points, bands at 4 k-points): 13 s on 4 vCPUs (AMD EPYC).", "Our DFT code, r²SCAN DFPT Γ-point phonons, permittivity and Born charges with their ground state (11 atoms, 100 k-points, 384-point k-mesh for the density and further k-points of its own for the field's response): 87 s on 16 vCPUs (AMD EPYC).", "pydefect, finite-size charge corrections, 15 runs: 2 to 4 s each on 4 vCPUs (AMD EPYC), summing to 35 s.", "Its runs, timed or not, include those on the perfect crystal, and the semilocal search for the defect's structures."]}}